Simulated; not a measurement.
{"formula": "Er4Pt9Al24", "space_group": "P-1", "property": "Bader charges", "method": {"name": "r²SCAN, with Bader's analysis of the density", "program": "our DFT code", "known_error": "In our tests on ten compounds of lanthanides with 4f in the core, our DFT code's charge on the lanthanide was 0.03 to 0.08 e higher than VASP's, and no other element's differed by more."}, "notes": ["Sites are numbered by element in the order of the structure's list, and are given only where an element's atoms differ by 0.05 e or more.", "A Bader charge is not an oxidation state: in a salt it's usually smaller, and in an alloy it also counts how the atoms share the space.", "Our own script averages the atoms' charges, and gives any maximum of the density on a bond between two like atoms of a non-metal or metalloid to those atoms.", "Electrons between the atoms, as in an electride, count as an atom's unless the density has a maximum there.", "The values leave out spin–orbit coupling.", "The remaining notes are on the crystal's structure and ground state.", "Er is calculated as trivalent, with its 4f electrons held in the core, so their moment and levels are left out. Its PAW file is pslibrary's, regenerated with an added f projector that was set by agreement with VASP.", "The ground state's values with spin–orbit coupling are our DFT code's without it, plus the changes that VASP finds in r²SCAN, since our DFT code can't add it with our PAW files that hold 4f electrons in the core."], "structure": {"cell": {"a": 7.473, "b": 7.475, "c": 13.064, "alpha": 79.07, "beta": 84.54, "gamma": 60.12}, "sites": [["Er", "2i", 0.0013, 0.7324, 0.8078], ["Er", "2i", 0.3319, 0.0624, 0.8077], ["Pt", "1a", 0, 0, 0], ["Pt", "2i", 0.0086, 0.1117, 0.6391], ["Pt", "2i", 0.3248, 0.454, 0.6379], ["Pt", "2i", 0.3282, 0.3283, 0.9999], ["Pt", "2i", 0.3332, 0.2044, 0.3609], ["Al", "2i", 0.0006, 0.352, 0.9447], ["Al", "2i", 0.0006, 0.1859, 0.441], ["Al", "2i", 0.0066, 0.5564, 0.3285], ["Al", "2i", 0.1306, 0.8081, 0.1844], ["Al", "2i", 0.3324, 0.6829, 0.9537], ["Al", "2i", 0.3334, 0.1468, 0.559], ["Al", "2i", 0.3323, 0.5209, 0.4388], ["Al", "2i", 0.3337, 0.9822, 0.0553], ["Al", "2i", 0.3345, 0.8829, 0.3287], ["Al", "2i", 0.336, 0.3979, 0.1831], ["Al", "2i", 0.3402, 0.7695, 0.6699], ["Al", "2i", 0.4582, 0.397, 0.8165]], "relaxed_in": "r²SCAN", "starting_structure": "a calculated one from the Materials Project"}, "values": {"mean_charges_e": {"Er": 1.48, "Pt": -4.65, "Al": 1.52}, "charges_of_unlike_sites_e": {"Pt1": -4.74, "Pt2": -4.61, "Pt3": -4.62, "Pt4": -4.72, "Pt5": -4.6, "Al1": 1.37, "Al2": 1.95, "Al3": 1.67, "Al4": 1.09, "Al5": 1.42, "Al6": 1.95, "Al7": 1.85, "Al8": 1.38, "Al9": 1.67, "Al10": 1.09, "Al11": 1.67, "Al12": 1.1}, "mean_basin_volumes_Å3": {"Er": 16.1, "Pt": 37.9, "Al": 8.9}, "electrons_outside_the_atoms_per_formula_unit": 0.52}, "ground_state": {"method": "r²SCAN", "program": "our DFT code", "energy_above_hull_meV_per_atom": 0, "magnetic_order_without_4f_moments": "none"}, "notes_on_the_results": {"notes": ["The density has maxima away from the nuclei, whose 0.52 electrons per formula unit belong to no atom."]}, "run_times": {"this_property": ["Our DFT code, r²SCAN single point with Bader charges (37 atoms, 168 k-points): 2.4 min on 16 vCPUs (AMD EPYC)."]}}